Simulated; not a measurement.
{"formula": "ScHf2Co9", "space_group": "R-3m", "property": "plasma frequency and Fermi velocity", "method": {"name": "r²SCAN", "program": "The DFT code and BoltzTraP2 26.3.1", "known_error": "In our tests on 28 metals, its plasma frequencies missed the measured ones by 13% in the median and were mostly too high, most of all in the magnets Fe and FeSn, at 1.7 and 2.6 times the measured."}, "notes": ["BoltzTraP2 interpolated the bands from 1030 irreducible k-points. The sums over the Fermi surface are at 300 K, without spin–orbit coupling. The plasma frequency is Drude's, unscreened. All electrons are taken to have one mean free path λ, which isn't calculated. Correlations that make electrons heavier are left out.", "These are the figures of the magnetic order that is given, and can change much with that order.", "The remaining notes are on the crystal's structure and ground state.", "r²SCAN puts the magnetic metals Cr, Fe and Co too low in energy beside many of their compounds, so one that has been made can seem unstable, most of all where that element is among its competing phases.", "r²SCAN can give a metal moments that are too large, or that the real one lacks, and can choose the wrong order."], "values": {"plasma_frequency_eV": 2.83, "rms_fermi_velocity_1e5_m_per_s": 2.08, "resistivity_times_mean_free_path_1e-16_ohm_m2": 16.6, "lowest_plasma_frequency_eV": 2.61, "highest_plasma_frequency_eV": 2.94, "resistivity_times_mean_free_path_along_best_axis_1e-16_ohm_m2": 15.4, "resistivity_times_mean_free_path_along_worst_axis_1e-16_ohm_m2": 19.8, "spin_polarisation_of_current_percent": 57}, "structure": {"cell": {"a": 4.821, "c": 23.574}, "sites": [["Sc", "3a", 0, 0, 0], ["Hf", "6c", 0, 0, 0.1403], ["Co", "3b", 0, 0, 0.5], ["Co", "6c", 0, 0, 0.332], ["Co", "18h", 0.167, 0.833, 0.2496]], "relaxed_in": "r²SCAN", "starting_structure": "a calculated one from the Alexandria database"}, "ground_state": {"method": "r²SCAN", "program": "dft", "energy_above_hull_meV_per_atom": 44, "magnetic_order": "ferromagnetic"}, "notes_on_the_results": {"notes": ["The plasma frequency is 2.94 eV in the ab plane and 2.61 along c, with a root mean square of 2.83.", "The resistivity times λ is 15.4 × 10⁻¹⁶ Ω m² in the ab plane and 19.8 along c, with a harmonic mean of 16.6.", "The mean plasma frequency is 2.51 eV for the majority spin and 1.31 eV for the minority spin, which add in squares. In these sums the two spins have 0.22 and 0.72 states per eV and atom, with root-mean-square velocities of 3.81 and 1.10 × 10⁵ m/s. With one relaxation time, the current's spin polarisation is 57%, in favour of the majority spin."]}, "run_times": {"this_property": ["r²SCAN single point with band energies, 10 runs (12 atoms, 500 k-points, spin-polarised): from 20 s (bands at 58 k-points) to 58 s (bands at 320 k-points) on 16 vCPUs (AMD EPYC), summing to 6.3 min.", "BoltzTraP2, band interpolation and Boltzmann transport, 4 runs (12 atoms): from 9 s (22 bands, 58 irreducible k-points) to 17 s (23 bands, 1,030 irreducible k-points) on 4 vCPUs (AMD EPYC), summing to 50 s.", "Together these used 1.7 vCPU-hours."]}}